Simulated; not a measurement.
{"formula": "MgGaAlTe4", "space_group": "I-4", "property": "dielectric response", "method": {"name": "r²SCAN perturbation theory for the field, and r²SCAN+rVV10 finite displacements for the vibrations, at 0 K", "program": "dft", "known_error": "In our tests against measurements, in r²SCAN, electronic permittivities of main-group and closed-shell compounds were typically 4% too high (65 crystals), and static ones under 20 were 4% off (85, mostly measured at room temperature)."}, "notes": ["The indices and the reflectance, at normal incidence, hold well below the gap and above the vibrations, and the polarisability is by Clausius and Mossotti's relation. A single permittivity is a mean over directions, and the single index and the reflectance follow from the mean electronic permittivity. The principal indices are listed lowest first, and the birefringence is their spread.", "Tensors have x along a and y in the plane of a and b, and a Born tensor is that of the atom at its site's listed position, with a row for each direction of the field.", "The listed frequencies are harmonic, at Γ and transverse, with each degenerate set given once. Stability away from Γ wasn't calculated.", "The static permittivity is for a cell that keeps its shape, so it leaves out any part from a piezoelectric strain.", "The values leave out spin–orbit coupling.", "The remaining notes are on the crystal's structure and ground state.", "The gap in r²SCAN+rVV10 is typically 20 to 30% too narrow, by our tests.", "With spin–orbit coupling a gap in r²SCAN+rVV10 is usually too narrow, so it needn't be nearer the real one than the gap without."], "structure": {"cell": {"a": 6.186, "c": 11.712}, "sites": [["Mg", "2a", 0, 0, 0], ["Ga", "2b", 0, 0, 0.5], ["Al", "2c", 0, 0.5, 0.25], ["Te", "8g", 0.2284, 0.2477, 0.637]], "relaxed_in": "r²SCAN+rVV10", "starting_structure": "a calculated one, made by putting other elements into a structure from the Materials Project or the Crystallography Open Database and relaxing it with the learned potential PET-OMat"}, "values": {"static_permittivity": 9.49, "electronic_permittivity": 7.08, "ionic_permittivity": 2.41, "refractive_index": 2.66, "principal_refractive_indices": [2.642, 2.642, 2.699], "birefringence": 0.057, "reflectance_below_the_gap": 0.206, "electronic_polarisability_Å3_per_formula_unit": 35.8, "static_permittivity_tensor": [[9.37, 0, 0], [0, 9.37, 0], [0, 0, 9.73]], "electronic_permittivity_tensor": [[6.98, 0, 0], [0, 6.98, 0], [0, 0, 7.28]], "born_charges_e": [{"site": "Mg", "mean": 2.03, "tensor": [[2.17, -0.29, 0], [0.29, 2.17, 0], [0, 0, 1.75]]}, {"site": "Ga", "mean": 2.52, "tensor": [[2.41, 0.45, 0], [-0.45, 2.41, 0], [0, 0, 2.74]]}, {"site": "Al", "mean": 2.37, "tensor": [[2.29, -0.53, 0], [0.53, 2.29, 0], [0, 0, 2.53]]}, {"site": "Te", "mean": -1.73, "tensor": [[-1.94, -0.21, -0.39], [-0.4, -1.5, 0.4], [-0.43, 0.45, -1.76]]}], "infrared_active_frequencies_cm-1": [60, 80, 83, 98, 196, 209, 241, 248, 282, 317], "permittivity_that_each_adds": [0.17, 0.05, 0.08, 0.03, 0.44, 0.22, 0.53, 0.49, 0.03, 0.38], "other_optical_frequencies_cm-1": [100, 128, 144], "highest_polar_longitudinal_frequency_cm-1": 332}, "ground_state": {"method": "r²SCAN+rVV10", "program": "dft", "energy_above_hull_meV_per_atom": 0, "magnetic_order": "none"}, "notes_on_the_results": {"notes": ["Of the 2.41 that the ions add to the mean permittivity, 0.53 comes from the vibration at 241 cm⁻¹ (kinetic energy 87% Mg and 12% Te), 0.49 from that at 248 cm⁻¹ (62% Mg, 19% Al and 19% Te) and 0.44 from that at 196 cm⁻¹ (67% Ga and 33% Te). The lowest vibration that adds 0.1 or more is at 60 cm⁻¹ (87% Te), and adds 0.17. The polar vibrations' mean frequency, weighted by what each adds and taken over inverse squares, is 149 cm⁻¹.", "The lowest optical vibration's kinetic energy is 87% Te, and the highest one's 88% Al and 10% Te."]}, "run_times": {"this_property": ["r²SCAN+rVV10 finite-difference Γ-point phonons with their ground state (7 atoms, 75 k-points): 45 s on 16 vCPUs (AMD EPYC).", "r²SCAN DFPT permittivity and Born charges with their ground state (7 atoms, 75 k-points, further k-points of its own for the field's response): 19 s on 16 vCPUs (AMD EPYC).", "Together these used 17 vCPU-minutes."]}}